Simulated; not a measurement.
{"formula": "Ag2CdSiTe4", "space_group": "I-42m", "property": "point defect", "of": {"defect": "Te on Cd's site"}, "method": {"name": "HSE06 supercell at one k-point, with the atoms held where r²SCAN+rVV10 left them after a search in PBEsol, and corrected for its size", "program": "VASP 6.6.1, with our DFT code for the band gap and the permittivities, and pydefect 0.10.1 for the correction", "known_error": "This sort of defect wasn't checked systematically, but donors' levels deeper than 0.1 eV were 0.3 eV from measured ones on average, and anion vacancies' 0.5 eV."}, "notes": ["Charges from +4 to −2 were calculated, in a supercell of 48 atoms whose images lie 11.7 Å apart. There, at one mean-value k-point, away from Γ, VASP relaxed 25 defect structures with PBEsol, and then, with r²SCAN+rVV10, the best at each charge that the defect held. A relaxation stops, often at its first step in the second functional, once it is predicted to gain under 4 meV more in the first or 8 meV in the second, and that gain is counted. One that runs out of steps may have up to 50 meV left. The size correction (after Kumagai and Oba) uses a static permittivity of 11.0 to 12.1 by axis.", "The remaining notes are on the crystal's structure and ground state.", "r²SCAN+rVV10 puts Cu's and Ag's filled d levels too high, so such a compound's gap is typically 0.6 to 1.1 eV too narrow, and can close.", "With spin–orbit coupling a gap in r²SCAN+rVV10 is usually too narrow, so it needn't be nearer the real one than the gap without."], "caution": "Some of these results are doubtful; see the notes after them.", "values": {"host_band_gap_eV": 1.11, "stable_charges": [0, -2], "further_charges_may_be_stable": true, "transition_levels": [{"charges": "0/-2", "above_valence_band_eV": 1.01, "below_conduction_band_eV": 0.1}]}, "structure": {"cell": {"a": 6.269, "c": 12.613}, "sites": [["Ag", "4d", 0, 0.5, 0.25], ["Cd", "2a", 0, 0, 0], ["Si", "2b", 0, 0, 0.5], ["Te", "8i", 0.2276, 0.2276, 0.3785]], "relaxed_in": "r²SCAN+rVV10", "starting_structure": "a calculated one, made by putting other elements into a structure from the Materials Project or the Crystallography Open Database and relaxing it with the learned potential PET-OMat"}, "ground_state": {"method": "r²SCAN+rVV10", "program": "our DFT code", "energy_above_hull_meV_per_atom": 13, "magnetic_order": "none"}, "notes_on_the_results": {"notes": ["VASP then ran HSE06 on five of the defect's structures and on the perfect cell, with the atoms held. Those are the states that were stable in r²SCAN or might become so, and the hybrid hasn't tested any other charge. The valence-band top is the perfect cell's highest level, moved by r²SCAN's step from its k-point to the true top, and the gap of 1.1 eV is HSE06's by our DFT code. These values leave out spin–orbit coupling, which narrows the ground state's gap by 0.19 eV.", "As the Fermi level rises through the gap, the defect's charge goes from 0 to −2. (0/−2) lies 1.01 eV above the valence-band top and 0.10 eV below the conduction-band bottom. It takes more than one electron at once, but there the charge −1 lies 0.01 eV higher, so near that a negative U isn't shown. No positive state was found to be stable in the gap (though the crossing (+1/0) lies only 0.03 eV inside the valence band).", "Counting from the valence-band top, the study from r²SCAN+rVV10's energies, in the same gap, has (+1/0) at 0.08 eV; (0/−1) at 0.79 eV; (−1/−2) at 1.02 eV.", "At a charge of 0, it has 3 Te at 2.77 to 3.01 Å, where Cd had 4 Te at 2.86 Å (of which 1 Te is now 3.58 Å away), and lies 0.8 Å off the site. At a charge of −2, it has 2 Ag at 2.79 Å and 2 Te at 2.84 to 3.16 Å, where Cd had 4 Te at 2.86 Å (of which 2 Te are now 3.60 to 3.68 Å away), and lies 1.4 Å off the site, and one Te atom has moved 1.3 Å away from the defect's site.", "That near the conduction-band bottom, and at so high a charge, (0/−2) may not lie in the gap at all, given the error of the correction for the cell's size.", "Places off the site weren't searched at a charge of +4, and so small an ion may lie lower at one. Only the nearest neighbours are listed, so longer bonds may be left out."]}, "run_times": {"this_property": ["Our DFT code, r²SCAN single point, 2 runs (8 atoms): 8 s (36 k-points) and 8 s (147 k-points) on 4 vCPUs (AMD EPYC).", "Our DFT code, r²SCAN single point with band energies, 5 runs (8 atoms): from 7 s (5×5×5 k-mesh, bands at 11 k-points) to 16 s (5×5×5 k-mesh, bands at 61 k-points) on 4 vCPUs, summing to 55 s.", "Our DFT code, HSE06 single point with band energies (8 atoms, 75 k-points, bands at 2 k-points): 79 s on 16 vCPUs (AMD EPYC).", "Our DFT code, HSE06 single point (8 atoms, 75 k-points): 25 s on 16 vCPUs (Intel Xeon 6975P-C).", "Our DFT code, r²SCAN DFPT Γ-point phonons, permittivity and Born charges with their ground state (8 atoms, 147 k-points, further k-points of its own for the field's response): 4.5 min on 4 vCPUs (Intel Xeon 6975P-C).", "pydefect, finite-size charge corrections, 27 runs: 2 to 3 s each on 4 vCPUs, summing to 67 s.", "Its runs, timed or not, include those on the perfect crystal, and the semilocal search for the defect's structures."]}}